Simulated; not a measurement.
{"formula": "Mg2HgCdSe4", "space_group": "I-42m", "property": "lattice thermal conductivity", "of": {"temperature_K": 600}, "method": {"name": "the phonons' Boltzmann equation with three-phonon, four-phonon and isotope scattering, and wave-like tunnelling between branches, on forces from r²SCAN+rVV10", "program": "The DFT code, phono3py 4.13 and FourPhonon 1.3, with our own scripts for the force constants", "known_error": "In our tests near 300 K, some in PBEsol, crystals that were too anharmonic for this method or had imaginary modes came out at 0.3 to 4 times the measured value."}, "notes": ["Mg and Hg are ordered here on sites with like surroundings, over which a real sample may mix them at random. The conductivity is the ordered model's. Scattering by disorder is left out, so the disordered alloy's may be several times lower, above all where it mixes unlike masses.", "Wavevectors q are in the reciprocal axes of the conventional cell.", "The values leave out spin–orbit coupling.", "The remaining notes are on the crystal's structure and ground state.", "The gap in r²SCAN+rVV10 is typically 20 to 30% too narrow, by our tests.", "With spin–orbit coupling a gap in r²SCAN+rVV10 is usually too narrow, so it needn't be nearer the real one than the gap without."], "caution": "Some of these results are doubtful; see the notes after them.", "values": {"conductivity_W_per_m_K": null}, "structure": {"cell": {"a": 6.047, "c": 11.946}, "sites": [["Mg", "4d", 0, 0.5, 0.25], ["Hg", "2a", 0, 0, 0], ["Cd", "2b", 0, 0, 0.5], ["Se", "8i", 0.2481, 0.2481, 0.3686]], "relaxed_in": "r²SCAN+rVV10", "starting_structure": "a calculated one from the Alexandria database"}, "ground_state": {"method": "r²SCAN+rVV10", "program": "dft", "energy_above_hull_meV_per_atom": 26, "magnetic_order": "none"}, "notes_on_the_results": {"notes": ["The conductivity isn't settled, since in displacements as large as thermal motion's at 600 K the cubic forces are 34.2% of the harmonic ones, and we trust force constants of the lattice at rest only up to 30%. Its phonons' widths are on average 6.6% of their frequencies. The fitted force constants give no imaginary phonon.", "The solution itself came to 0.85 W/(m K), as a mean over directions. That and the figures below may be far off, and count as no values. In our tests, crystals that were too anharmonic mostly came out at 0.4 to 0.9 times their measured conductivities, but CuI at 4 times. The force constants were fitted to the forces in 140 randomly displaced supercells, with Born charges found by perturbation theory with r²SCAN.", "By direction, the solution came to 0.99 W/(m K) in the plane of a and b, and 0.57 along c.", "The heat capacity is 1.49 MJ/(m³ K). In displacements as large as classical thermal motion's, the cubic forces are 34% of the harmonic ones. The strongest bonds set that figure, which says little of a loosely held atom. Over all the modes, most of which carry little heat, the phonons' widths are on average 6.6% of their frequencies, and would be 3.6% without four-phonon scattering. Four-phonon collisions make 40% of the scattering of those that carry the heat.", "Half of the heat is carried by phonons below 34 cm⁻¹, and nine tenths below 100, in a spectrum that reaches 317 and whose widest gap runs from 194 to 264. Half is carried by free paths of over 5.5 nm, in modes that hold 1.6% of the heat capacity. Half is carried by phonons that are faster than 1.8 km/s, and half by those that live longer than 3.1 ps. These medians follow whichever modes still carry the heat, so more scattering can raise them.", "By frequency, in steps of 20 cm⁻¹ from zero, the shares of the heat are 39, 12, 7, 20, 11 and 5%, with 5% above 120. By branch, counted from the lowest at each wavevector, the first 6 carry 25, 17, 9, 2, 2 and 2%, and the other 18 together 43%.", "These are the 8 modes with the largest shares of the heat on this mesh of 1,210 wavevectors, each with its number of equivalent wavevectors, its frequency, speed and lifetime, and their joint share: branch 1 at q = (1/11, 0, 0), ×4, 9 cm⁻¹, 1.7 km/s, 120 ps, 6.0%; branch 2 at q = (1/11, 0, 0), ×4, 10 cm⁻¹, 1.9 km/s, 86 ps, 4.9%; branch 1 at q = (1/11, 0, 1/5), ×8, 9 cm⁻¹, 1.2 km/s, 76 ps, 3.2%; branch 3 at q = (1/11, 0, 0), ×4, 17 cm⁻¹, 3.3 km/s, 17 ps, 2.9%; branch 1 at q = (1/11, 1/11, 1/5), ×8, 13 cm⁻¹, 1.3 km/s, 49 ps, 2.2%; branch 3 at q = (0, 0, 1/5), ×2, 19 cm⁻¹, 3.3 km/s, 22 ps, 2.2%; branch 2 at q = (1/11, 0, 1/5), ×8, 17 cm⁻¹, 1.9 km/s, 20 ps, 2.0%; branch 1 at q = (1/11, 1/11, 0), ×4, 9 cm⁻¹, 1.2 km/s, 98 ps, 2.0%. The modes nearest Γ also stand for the longer waves that the mesh misses, so their shares, and those of the lowest frequencies, depend on the mesh. The four-phonon rates are sampled at random, so the lifetime and share of a mode that is scattered mostly that way can be far off.", "It would be 69% higher without four-phonon scattering, 1% higher with one isotope of each element, and the same by relaxation times, which treat every collision as resisting the flow. Tunnelling between modes gives 18% of it, or 0.15 W/(m K), which is left out of the shares of the heat above. Our own correction for the longest sound waves, which phono3py's mesh samples poorly, gives 10% of the conductivity. In grains of 100 nm, whose walls scatter every phonon, it is 0.70 W/(m K), or 82% as much. Of the heat in those grains, tunnelling aside, half is carried below 62 cm⁻¹ and nine tenths below 106, and the lowest three branches carry 39%. With the bulk crystal's tunnelling, the conductivity within such a grain is 0.82 W/(m K) along a, 0.82 along b and 0.44 along c. Tunnelling isn't calculated again for the mean values without four-phonon scattering, with one isotope of each element and in grains, but is held at 0.15 W/(m K).", "By the fitted force constants, the lowest optical mode at Γ is 36 cm⁻¹, moving the atoms mostly along c, with 47% of its kinetic energy on Hg, 34% on Cd and 19% on Se; and the lowest mode of the waves that double the cell, at q = (1/2, 1/2, 0), is 25 cm⁻¹, moving the atoms mostly perpendicular to c, with 59% of its kinetic energy on Hg, 22% on Se and 19% on Cd. Under 40 cm⁻¹ the fit can be off by tens of cm⁻¹, and can hide a weak instability.", "At 600 K its phonons are strongly damped. Heat then also shifts their frequencies, which is left out, and can change the value by a third or more.", "A separate calculation of its harmonic spectrum, by frozen waves, found no imaginary mode at its own wavevectors."]}, "run_times": {"this_property": ["Drawing of randomly displaced supercells: 1 s on 4 vCPUs (AMD EPYC).", "r²SCAN+rVV10 single point, 128 runs: from 9 s (40 atoms, 6 k-points) to 37 s (40 atoms, 12 k-points) on 16 vCPUs, summing to 33 min.", "r²SCAN+rVV10 single point, 16 runs (24 atoms, 9 k-points): 17 to 26 s each on 4 vCPUs (AMD EPYC), summing to 5.6 min.", "r²SCAN DFPT permittivity and Born charges with their ground state (8 atoms, 75 k-points, 7×7×7 k-mesh for the density and further k-points of its own for the field's response): 2.1 min on 4 vCPUs (Intel Xeon 6975P-C).", "phono3py and FourPhonon, phonon Boltzmann transport with three-phonon scattering and randomly sampled four-phonon processes, after a fit of force constants to given forces (8 atoms, 1,210 three-phonon q-points): 3.6 min on 16 vCPUs (Intel Xeon).", "Together these used 10 vCPU-hours."]}}